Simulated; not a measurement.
{"film": "amorphous In–Y oxide (In:Y = 5:1)", "defect": "one added H", "series": "Added H atoms in amorphous In–Y oxide (In:Y = 5:1), from site to site", "method": "Plane-wave PAW DFT in our DFT code, at the one k-point (¼, ¼, ¼) and at the film's own fixed lattice. r²SCAN found the structures, with the middle of a smooth cutoff at 330 eV in the searches and then at 540 eV. HSE06, DD-PBE0 and HISS are single points at those structures, at 510 eV. DD-PBE0 has 1/ε∞ = 0.248 of exact exchange, by the film's calculated ε∞, and HISS is a double range-separated hybrid. An even number of electrons was relaxed without spin, and then tested for a lower magnetic state in r²SCAN, but in the hybrids only at saddles with a narrow gap. \"HSE06, relaxed\" is no single point, but has each structure converged again in HSE06. At each charge DFT relaxed starting structures about the site, and for a full shell that stayed there a learned potential proposed more. The lowest form at the site was taken, which needn't be the lowest in the cell. Where hops were searched, it then settled, step by step, into any lower minimum that it reaches with its electrons kept, either over less than 0.2 eV or, if that minimum is no hop away, by a way no higher than its lowest hop. Values are for the settled form unless they say otherwise. H was searched throughout one sphere, of radius 3.5 Å about an O, so its forms lie at different places. At +1 it's a hydroxyl. At −1 it was searched as H⁻ on metal, and separately as a hydroxyl beside two electrons that metals trap within 4.2 Å of the H, and a level takes the lower of those in each method unless it says otherwise. That second search mostly began by drawing two metals together as the O between them made way, or by making room for a lone pair on any Sn, Sb or Ge. It had no learned potential, hops or settling, so how fast its form arises is unknown, and charge 0 wasn't started from it. A formation energy has the Fermi level at the conduction edge, counts O from ½O₂ and H from ½H₂ at rest, and has Kumagai and Oba's correction for a charge's images. A level (q/q′) is the Fermi level at which those charges tie. Levels are counted from the same method's conduction edge in the perfect cell, with its atoms at rest, so a negative one is in the gap and a positive one in the band. That edge is at Γ, from a 2×2×2 mesh. Electrons that spread over more than a quarter of the atoms are the band's, and give no value. Atoms' shares and charges, lengths and harmonic wavenumbers are r²SCAN's. A free energy adds the ideal gas and three modes for each atom that comes or goes, and no other change in the film's vibrations or edges. To see whether the glass itself had relaxed, each full shell's form was undone, with any missing O put back in the best of up to 25 holes. A form one hop away wasn't, and may include such a gain. It's the end of one of the lowest few hops, and others may end lower. A metal counts as bonded to O and to H within 2.65 and 2.45 Å for In and 2.95 and 2.7 Å for Y. A bond to O is broken or made if it passes that by 0.15 Å on both sides. Coordinates are in Å from the O, the vacant site, the H or the middle of two H.", "film's_making": "The film is modelled by 6 cubic and periodic cells of 150 atoms, with no surface and no hydrogen of their own. They're fully oxidised (In at +3, Y at +3), so no cation dopes them, and they have no carriers. A learned potential cooled each from a melt, at 30 K/ps from 1,900 to 700 K, at no pressure. Its cations began mixed at random, and cells so small can't show whether they would separate. 2 more of this film's cells were dropped for beginning to crystallise. r²SCAN relaxed the cells to zero pressure, though a cube keeps a shear stress, mostly of 1 to 2 GPa, and aged them: it put a vacancy (neutral, and +2) or a proton at each O, or a hydride beside each metal atom, relaxed, undid that and relaxed again, and kept forms that were over 0.04 eV lower with no O–O or metal–metal bond. A wider search can still find lower ones. A sputtered or ALD film isn't made so, and its structure may differ.", "known_errors": "A random sample of defects was repeated, across some tens of amorphous oxides of In or Sn with various other cations. At the same structures, 34 r²SCAN levels differed in VASP by 0.03 eV, and 70 formation energies by 0.05 (root mean squares; 2 and 4% of the gap). From each method's conduction edge, 136 levels lay on average 0.53 eV higher in r²SCAN than in the RPA with G₀W₀'s edge, and 0.38 higher in HSE06 (20 and 14% of G₀W₀'s gap). DD-PBE0's and HISS's differed from the RPA's by 2 and 4% of it (root mean squares), though their gaps are 19 and 23% wider. None of those was a one-electron level, or that of a hydroxyl's own search. At 16 sites in ten oxides with other cations than In, Ga and Zn, about 50% more starts were added to r²SCAN's search for a hydroxyl at −1. Fourteen kept their energy within 0.05 eV. One came out 0.09 eV higher, and one 0.74 lower, which lowers its level by about a third of r²SCAN's gap. The following tests are of the same methods in amorphous In–Ga–Zn oxides. At 34 sites r²SCAN's search was repeated with twice the effort and another seed. Of their 60 forms, 49 kept their energy within 0.05 eV. Seven came out lower, by up to 0.4 eV (about 30% of r²SCAN's gap), and four higher, by up to 0.75. Forms in five compositions were relaxed again in cells eight times as large, in r²SCAN at the lower cutoff and with no new search. Some bare vacancies then gave their electrons to the band, and fell by 0.4 to 1.5 eV (30% of r²SCAN's gap or more), so the small cell can hold forms that a film wouldn't. They were all three neutral ones whose filled level lay within 0.3 eV of the conduction edge, three of 13 from there to 0.7, and seven of nine at +1 within 0.6, but none of 13 deeper forms. With electrons kept at the defect, 39 levels moved by 0.05 eV (root mean square; 4% of that gap), and 81 formation energies by 0.06, but 20 others, in which more than five atoms move over 0.5 Å, by 0.18 (15%). Those tests were made before the hydroxyl was searched at −1. With about twice the starts its energy stayed within 0.05 eV at 17 of 24 sites, fell at six, by up to 0.3 eV (about 25% of r²SCAN's gap), and rose at one, by 0.4. A site then also starts from the whole cell's other minima, which lowered about one in eight, by a median of 0.3 eV and up to 1.2. Others may be missed by as much. In cells eight times as large, 20 forms with two electrons trapped beside one H were relaxed again too. Five of the nine whose filled level lay over r²SCAN's conduction edge or within 0.3 eV of it gave them to the band, but none of 11 deeper ones. With their electrons kept, their levels moved by 0.05 eV (root mean square; 3% of r²SCAN's gap). With the hydroxyl, 13 r²SCAN levels differed in VASP by 0.02 eV (2% of the gap), and 11 lay on average 0.57 eV over the RPA's, HSE06's 0.36 over, DD-PBE0's 0.04 under and HISS's 0.06 over (19, 12, 1 and 2% of G₀W₀'s gap). The correction for images puts its whole charge at the H, which by a model of two point charges lowers its level by about 0.02 eV.", "lab_check": "Nothing that this method gives for defects in this film has been checked against measurements. Against six measured amorphous oxides with Sn or Mg, HSE06's gaps were on average 31% too narrow, and HISS's and DD-PBE0's 12 and 15% off (root mean squares). What follows is of the same method in oxides of In, Ga and Zn alone. We found no measured thermodynamic level or formation energy of this defect in an amorphous film, so those and their trends with composition are unchecked. r²SCAN and HSE06 make H a shallow donor in crystalline ZnO, In₂O₃ and β-Ga₂O₃, as H or muonium is observed to be, while DD-PBE0 and HISS put its (+1/−1) level 0.3 eV under β-Ga₂O₃'s conduction edge. In dense amorphous InGaZnO₄ each method makes the lowest H⁺ stabler than the lowest H⁻ up to the conduction edge, in all eight cells, and in HSE06 no neutral atom was stable at any of 58 sites, as measured carriers and muons imply. A hydroxyl beside two trapped electrons, which was searched after that check, is stabler than the cell's lowest H⁺ at the edge in one of them in DD-PBE0 and HISS, and in none in r²SCAN or HSE06. With no bar set, H⁻'s filled level there (at the 50 or so sites where it stood out from the valence band) was on average 27% shallower in HSE06 than a measured state that grows with H but may be OH's, and 3 to 6% deeper in HISS and DD-PBE0. Five of hydrogen's harmonic wavenumbers in crystalline ZnO and In₂O₃ were 5.3% from measured ones in r²SCAN (root mean square, with the stretches' anharmonicity taken out), which just misses our bar of 5%. HSE06's gap of amorphous InGaZnO₄ is 21% under measured ones, and DD-PBE0's and HISS's are 8 to 9% over.", "cell": {"atoms": "In50 Y10 O90", "side_Å": 12.67, "film's_density_g/cm³": 6.63}, "site": "cell 3, site 71, an O that was chosen at random, apart from its cell's others", "cell's_gap_eV": {"r²SCAN": 1.58, "HSE06": 2.48, "DD-PBE0": 3.16, "HISS": 3.34, "HSE06, relaxed": 2.54}, "calculated_static_permittivity_in_the_correction": 16.1, "charges": [{"charge": "+1", "starting_structures": "55, of which 13 went to another place or bonding", "hydrogen_is": "a hydroxyl", "hydrogen": [{"nearest_O_Å": 0.972, "next_O_Å": 2.09, "between_those_O_Å": 2.85, "nearest_O's_metals": "In at 2.18 Å (5 O), Y at 2.49 Å (7 O), Y at 2.83 Å (8 O)", "Bader_charge_e": 0.57}], "from_the_chosen_site_Å": 3.14, "film's_change": {"furthest_move": "O by 0.52 Å", "move_over_0.5_Å": "1 O", "bonds_broken": "1 In–O", "bonds_made": "1 In–O"}, "atoms_within_3.5_Å_xyz": "H 0.00 0.00 0.00; O 0.08 -0.23 0.94; O -0.34 1.77 -1.05; O -1.52 -1.18 -1.56; In 2.07 -1.02 1.31; Y -2.04 -1.53 0.96; Y 0.93 2.47 0.96; In -0.80 0.45 -2.68; In -2.30 2.06 -0.32; O -3.04 0.41 0.61; O 1.47 -2.37 -1.44; O 2.51 1.07 1.89; O -1.31 2.77 1.38; O 3.33 -0.73 -0.30", "H's_wavenumbers_cm⁻¹": [3630, 916, 626], "formation_energy_eV": {"r²SCAN": -1.19, "HSE06": -1.14, "DD-PBE0": -0.84, "HISS": -0.88, "HSE06, relaxed": -1.12}, "of_which_the_images'_correction_in_r²SCAN_eV": 0.09, "to_add_for_a_free_energy_eV": {"for its H, against 0.05 bar of H₂": {"100 °C": 0.44}}}, {"charge": "0", "searched_without": "any start from the hydroxyl beside trapped electrons, which with one electron may be a form too, and the lowest", "starting_structures": "2, of which 2 gave electrons to the conduction band", "no_form": "r²SCAN found none here, and the hybrids weren't tried."}, {"charge": "−1", "searched_as": "H⁻ on metal", "starting_structures": "45, of which 13 went to another place or bonding and 11 gave electrons to the conduction band", "hydrogen_is": "H on metal", "hydrogen": [{"nearest_O_Å": 2.302, "its_metals": "In at 1.82 Å (4 O), In at 1.89 Å (5 O), Y at 2.49 Å (7 O)", "Bader_charge_e": -0.45}], "from_the_chosen_site_Å": 2.96, "film's_change": {"furthest_move": "O by 1.15 Å", "move_over_0.5_Å": "2 O", "bonds_broken": "2 In–O", "bonds_made": "3 In–O"}, "atoms_within_3.5_Å_xyz": "H 0.00 0.00 0.00; In 1.13 0.02 1.43; In 0.58 0.64 -1.68; O 0.41 -1.64 -1.56; O -1.27 1.75 -1.21; Y -2.25 0.81 0.70; O 0.17 1.90 1.64; O -1.93 -1.57 0.77; O 0.47 -1.87 2.03; In -0.35 -2.88 0.08; O 2.93 -0.45 0.45; O 1.35 2.70 -1.23; O -1.86 0.41 2.85; O 2.71 0.14 -2.14", "H's_wavenumbers_cm⁻¹": [1612, 940, 849], "highest_filled_Kohn–Sham_level_with_over_8%_on_H,_where_near_or_over_the_valence_edge_eV": {"r²SCAN": -1.22, "HSE06": -2.02, "DD-PBE0": -2.69, "HISS": -2.79, "HSE06, relaxed": -2.03}, "formation_energy_eV": {"r²SCAN": 1.44, "HSE06": 1.45, "DD-PBE0": 1.14, "HISS": 1.23, "HSE06, relaxed": 1.42}, "of_which_the_images'_correction_in_r²SCAN_eV": 0.07, "a_lower_form_one_hop_away": {"hop": "from H on metal to a hydroxyl", "barrier_in_r²SCAN_eV": 0.59, "formation_energy_eV": {"r²SCAN": 0.82, "HSE06": 0.76, "DD-PBE0": 0.45, "HISS": 0.7, "HSE06, relaxed": 0.72}}, "to_add_for_a_free_energy_eV": {"for its H, against 0.05 bar of H₂": {"100 °C": 0.33}}}, {"charge": "−1", "searched_as": "a hydroxyl beside two trapped electrons", "starting_structures": "85, of which 39 gave electrons to the conduction band, 15 went to another place or bonding and 18 trapped their charge elsewhere in the film", "hydrogen_is": "a hydroxyl", "hydrogen": [{"nearest_O_Å": 0.983, "next_O_Å": 1.83, "between_those_O_Å": 2.7, "nearest_O's_metals": "In at 2.18 Å (5 O), Y at 2.42 Å (7 O), Y at 2.69 Å (8 O)", "Bader_charge_e": 0.59}], "trapped_electrons": {"of_the_highest_filled_level": "In with 4 O has 17% (and gains 0.59 e), In with 5 O has 13% (and gains 0.39 e)", "closest_of_those_metals": "In–In at 2.82 Å, against 3.11 in the perfect film"}, "from_the_chosen_site_Å": 3.25, "film's_change": {"furthest_move": "O by 1.12 Å", "move_over_0.5_Å": "3 O", "bonds_broken": "3 In–O", "bonds_made": "5 In–O"}, "atoms_within_3.5_Å_xyz": "H 0.00 0.00 0.00; O 0.07 -0.35 0.92; O -0.27 1.47 -1.06; Y 0.93 2.19 1.08; In 2.04 -1.18 1.32; O -1.64 -1.31 -1.73; Y -2.04 -1.53 1.01; In -0.79 0.31 -2.76; O -3.12 0.31 0.39; O -1.27 2.60 1.33; In -2.36 2.14 -0.41; O 3.14 -0.79 -0.38; O 2.58 0.93 1.97; O 1.46 -2.61 -1.60", "H's_wavenumbers_cm⁻¹": [3388, 1016, 775], "trapped_electrons'_Kohn–Sham_level_eV": {"r²SCAN": 0.07, "HSE06": -0.31, "DD-PBE0": -0.93, "HISS": -0.66, "HSE06, relaxed": -0.49}, "formation_energy_eV": {"r²SCAN": 0.38, "HSE06": 0.4, "DD-PBE0": 0.11, "HISS": 0.42, "HSE06, relaxed": 0.36}, "of_which_the_images'_correction_in_r²SCAN_eV": 0.05, "to_add_for_a_free_energy_eV": {"for its H, against 0.05 bar of H₂": {"100 °C": 0.44}}, "relaxed_at_+1,_in_r²SCAN_at_the_lower_cutoff": {"over_the_form_given_at_+1_eV": 0.04, "film's_furthest_atom_from_its_first_place_Å": 0.88}}], "level_(+1/−1)_from_the_conduction_edge_eV": {"r²SCAN": 0.79, "HSE06": 0.77, "DD-PBE0": 0.47, "HISS": 0.65, "HSE06, relaxed": 0.74}, "that_level_with_each_form_at_−1_eV": {"searched as H⁻ on metal": {"r²SCAN": 1.32, "HSE06": 1.3, "DD-PBE0": 0.99, "HISS": 1.06, "HSE06, relaxed": 1.27}, "searched as a hydroxyl beside two trapped electrons": {"r²SCAN": 0.79, "HSE06": 0.77, "DD-PBE0": 0.47, "HISS": 0.65, "HSE06, relaxed": 0.74}}, "that_level_with_the_lower_forms_one_hop_away_eV": {"r²SCAN": 0.79, "HSE06": 0.77, "DD-PBE0": 0.47, "HISS": 0.65, "HSE06, relaxed": 0.74}, "stable_charge_at_the_conduction_edge,_before_any_hop": {"r²SCAN": "+1", "HSE06": "+1", "DD-PBE0": "+1", "HISS": "+1", "HSE06, relaxed": "+1"}, "those_methods_agree_on_it": true, "notes": ["In the second form at −1, in r²SCAN, the highest filled level lies over the conduction edge or within 0.3 eV of it, so in a larger cell the band may take its electrons."], "note_on_the_runs": "A run of rough relaxations has up to four, with the time of all and the steps of the longest.", "run_times": ["rough r²SCAN relaxations of a search, in our DFT code, 55 runs (150 to 151 atoms): 92 to 1,853 s each on 4 vCPUs (AMD EPYC, Intel Xeon).", "relaxations with a learned potential, and not DFT, 2 runs (151 atoms): 5 to 8 s each on one shared H100.", "r²SCAN relaxation and single point, in our DFT code, 5 runs (150 to 151 atoms): 197 to 434 s each on 8 vCPUs (AMD EPYC, Intel Xeon).", "single points in HSE06, DD-PBE0, HISS, with the search for lower states, in our DFT code, 4 runs (150 to 151 atoms): 51 to 87 s each on one H100.", "HSE06 relaxation and single point, in our DFT code, 4 runs (150 to 151 atoms): 19 to 35 s each on one H100.", "r²SCAN force constants by finite differences, in our DFT code, 3 runs (151 atoms): 138 to 722 s each on 8 vCPUs (AMD EPYC, Intel Xeon).", "the molecule H₂ in each method, in our DFT code (2 atoms): 56 s on one H200.", "single points in r²SCAN, HSE06, DD-PBE0, HISS, with the search for lower states, in our DFT code (150 atoms): 125 s on one H100.", "single points in HSE06, with the search for lower states, in our DFT code (150 atoms): 41 s on one H100."]}